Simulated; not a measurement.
{"formula": "BaNi2Sn", "space_group": "R-3m", "property": "relaxed structure and formation energy", "method": {"name": "r²SCAN", "program": "dft", "known_error": "On alloys and other crystals with few anions or none in our tests, it missed measured formation enthalpies by 0.05 eV per atom and volumes by 1.5% on average. Its competing phases and elements may have used any of our builds. Put on one zero, their energies agreed within 0.13 meV per atom in nine of ten, but about one magnetic run in fifty ended in another state."}, "notes": ["A learned potential took the relaxation's first steps, and DFT finished it. No distortion of lower symmetry was looked for, except any that an order of spins or orbitals brings, so the crystal may be unstable against one.", "The values with spin–orbit coupling rest on a further run, with no atom moved. All the others leave it out.", "The hull is built from a list of measured and predicted phases of these elements, in the same method. Most of those were relaxed by a learned potential and then loosely by DFT, which in a few left the potential's cell as it was.", "In our tests the cohesive energies of 22 transition metals missed by 0.4 eV per atom on average, and a compound carries its elements' errors in proportion.", "The states at the Fermi level are averaged over about 0.1 eV.", "The formation energy is relative to bcc Ba, ferromagnetic fcc Ni and grey Sn.", "Our list of phases has no other structure of this formula, so none was compared.", "r²SCAN puts grey tin, the reference for Sn, about 0.1 eV per atom too far below white tin, the metal (against the real difference in Mehl et al., arXiv:2010.07168). So a metal's formation energy can be about 0.1 eV too high for each Sn atom, as our fit to measured intermetallics also finds, with a wide scatter. That changes its energy above the hull only where elemental Sn is a competing phase."], "structure": {"cell": {"a": 4.387, "c": 16.726}, "sites": [["Ba", "3a", 0, 0, 0], ["Ni", "6c", 0, 0, 0.1847], ["Sn", "3b", 0, 0, 0.5]], "relaxed_in": "r²SCAN", "before_relaxation": {"source": "a calculated one from the Alexandria database", "space_group": "R-3m", "cell": {"a": 4.425, "c": 16.909}, "sites": [["Ba", "3a", 0, 0, 0], ["Ni", "6c", 0, 0, 0.1854], ["Sn", "3b", 0, 0, 0.5]]}}, "values": {"formation_energy_eV_per_atom": -0.301, "energy_above_hull_meV_per_atom": 122, "cohesive_energy_eV_per_atom": 3.95, "band_gap_eV": 0.0, "states_at_fermi_level_per_eV_per_atom": 0.75, "unenhanced_sommerfeld_coefficient_mJ_per_K2_per_mol_of_atoms": 1.77, "density_g_per_cm3": 6.67, "volume_Å3_per_atom": 23.23, "magnetic_order": "none", "formation_energy_with_spin_orbit_eV_per_atom": -0.303, "band_gap_with_spin_orbit_eV": 0.0, "states_at_fermi_level_with_spin_orbit_per_eV_per_atom": 0.76, "dimensions_of_bonding": 3, "is_polar": false, "nearest_neighbours_Å": {"Ni–Sn": 2.55, "Ba–Ni": 3.09}, "neighbours": {"Ba": "8 Ni (2 at 3.09 and 6 at 3.55 Å, the nearest two 180° apart) and 6 Sn at 3.77 Å", "Ni": "3 Sn at 2.55 Å, 3 Ni at 2.60 Å and 4 Ba (1 at 3.09 and 3 at 3.55 Å)", "Sn": "6 Ni at 2.55 Å and 6 Ba at 3.77 Å [icosahedron]"}, "lowest_mixture_of_other_formulas": [{"formula": "BaSn", "space_group": "Cmcm", "share_of_atoms": 0.5, "formation_energy_eV_per_atom": -0.846, "structure_is_from": "the Materials Project"}, {"formula": "Ni", "share_of_atoms": 0.5}], "energy_above_that_mixture_meV_per_atom": 122}, "notes_on_the_results": {"notes": ["No lower state came from starting with parallel or opposed spins."]}, "run_times": {"relaxation_and_ground_state": ["The learned potential PET-OMat, first guess at the structure, which DFT may not use (4 atoms): 9 s on 4 vCPUs (AMD EPYC).", "r²SCAN single point, 9 runs: from 6 s (4 atoms, 320 k-points, light settings) to 12 s (8 atoms, 256 k-points, spin-polarised, light settings) on 4 vCPUs (AMD EPYC), summing to 76 s.", "r²SCAN single point, 2 runs (8 atoms, 256 k-points, spin-polarised, light settings): 7 to 8 s each on 16 vCPUs (AMD EPYC).", "r²SCAN relaxation (4 atoms, 500 k-points, 5 steps): 10 s on 4 vCPUs (AMD EPYC).", "r²SCAN relaxation (4 atoms, 2,560 k-points, 4 steps): 14 s on 16 vCPUs (AMD EPYC).", "r²SCAN single point with band energies (4 atoms, 675 k-points, bands at 264 k-points): 18 s on 4 vCPUs (AMD EPYC).", "r²SCAN single point with density of states (4 atoms, 1,568 k-points): 24 s on 4 vCPUs (AMD EPYC).", "r²SCAN+SOC single point with density of states (4 atoms, 1,568 k-points): 18 s on 16 vCPUs (AMD EPYC).", "Together these used 22 vCPU-minutes."]}}